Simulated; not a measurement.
{"material": "amorphous SiO₂/largely crystalline HfO₂ with an oxide layer of 75% Dy and 25% Gd", "family": "dipole layers between amorphous silica and largely crystalline hafnia", "design": {"dopant": "Gd", "codopant": "Dy", "share": 75}, "added_cations_1e14_per_cm2": {"Dy": 5.44, "Gd": 1.81}, "method": "Learned potentials made this structure. NEP89 quenched the two films, and PET-MAD relaxed them, and then, with every mass set to 25 u, melted the middle of the stack at 5000 K, held it at 3200 K for 4.5 ps, cooled it to 1400 K in 9 ps and then to 100 K, and relaxed it. r²SCAN in VASP at 420 eV (PAW, Γ point, dipole correction) then relaxed it for up to 12 steps, towards 0.12 eV/Å. Atoms tagged 0 stayed where the potentials put them, and those tagged 2 moved as one body. A threshold shift is the vacuum step of a blank, which is the same stack with a layer of HfO₂, less this stack's. The learned potential is poor for open 4f shells, so it melted Y in place of Dy, and only the DFT relaxation tells the two apart. There Dy is trivalent, with its 4f electrons held in the core, so their levels are left out of the gap. The learned potential is poor for open 4f shells, so it melted Y in place of Gd, and only the DFT relaxation tells the two apart. There Gd is trivalent, with its 4f electrons held in the core, so their levels are left out of the gap. Our DFT code has no PAW file of Eu, Gd or Yb with 4f in the core, so VASP calculated these cells. The undoped ones are our DFT code's.", "check_against_measurements": "This method missed its check: for six elements, differences between mean shifts were 0.32 V off, where 0.25 was allowed and predicting no change gives 0.44. That supports a large change's direction, and not its size. The other quantities are unchecked. Measured with Dy alone, in other stacks: about −0.25 V from a 1 nm cap, of which an unknown share reached the interface (Van Elshocht et al., Journal of Vacuum Science and Technology B 27, 209, 2009). Measured with Gd alone, in other stacks: about −0.35 V from a cap of unknown dose, though +0.11 V without the gate's silicon overlayer (Caraveo-Frescas et al., Applied Physics Letters, 2012).", "limits": "There is no silicon channel, gate metal or fixed charge, and the layer was put at the interface by hand. The potentials have no explicit long-range electrostatics. PET-MAD's energies favour large dipoles more than r²SCAN's do, so it probably exaggerates differences between layers. The slab's free faces can set its gap. The melt's height is fixed by an assumed volume for each oxide, which the added thickness mostly repeats.", "note": "This is one small glass. Its step scatters from glass to glass by 0.6 to 1.2 V, depending on the layer, so only the mean of many is a prediction. A state's shares are of its weight inside VASP's PAW spheres, and another division would give other shares.", "caution": "Some of these results are doubtful; see the notes after them.", "zero_of_the_shifts": "The blank only adds HfO₂ to HfO₂, which should shift nothing, yet its vacuum step lies 0.26 ± 0.05 V from that of the stack with no layer, for an unknown cause. So the zero of these shifts is unsure by about that much, and those from the blank were mostly more negative than the measured ones.", "threshold_shift_of_all_cells_V": {"mean": -0.451, "standard_error": 0.075, "cells": 128, "mean_from_the_stack_with_no_layer": -0.186}, "r2SCAN": {"vacuum_step_hafnia_less_silica_eV": -1.418, "slab_gap_eV": 3.845, "highest_filled_state_shares": {"O": 0.87, "Si": 0.0, "Hf": 0.01, "Dy": 0.11, "Gd": 0.0}, "lowest_empty_state_shares": {"O": 0.14, "Si": 0.0, "Hf": 0.85, "Dy": 0.0, "Gd": 0.0}, "threshold_shift_V": 0.871, "largest_force_left_eV_per_angstrom": 0.22, "dopants": {"Dy": {"effective_coordination_number": 5.17, "oxygen_bond_angstrom": 2.25, "share_of_its_oxygens_on_Si": 0.63, "share_of_its_oxygens_on_Hf": 0.48}, "Gd": {"effective_coordination_number": 5.22, "oxygen_bond_angstrom": 2.313, "share_of_its_oxygens_on_Si": 0.64, "share_of_its_oxygens_on_Hf": 0.36}}, "Si_O_Si_bridges": 39, "oxygens_on_one_Si": 18, "O_O_bonds": 0}, "structure_from_the_learned_potentials": {"cell_angstrom": [10.5, 10.5, 29.0], "elements": "O O Si Si O O O O O Si O O O Si Si Si O O Si O Si O O Si O Si O Si O O O O O O O Si Si O Si O Si Si Si O O O Si Si O Si O O O O Si O O Si O O O O O O Si O O O O O Si O Hf O O O O Hf Hf Hf O O O O O Hf O Hf O Hf O O O O Hf Hf O O Hf O O O Hf Hf Hf O O O O Hf O O Hf O O Hf Hf O O O O O O O O Hf O Hf O O O O Hf O O O Hf Hf O Hf O O Hf O O Dy O O Dy Gd Dy O O O O Gd Dy O Dy Dy O O O O", "tags": "01011100010100111110101100111011011000000010000101000001101110110101001122121222111121212111222212121112122211222112112212211112111212212221121211111111111111111111", "positions_angstrom": [[4.548, 9.423, 6.207], [9.791, 3.486, 9.31], [1.286, 8.733, 8.817], [0.648, 2.574, 9.667], [4.39, 4.096, 14.161], [3.717, 0.268, 10.275], [8.358, 1.677, 8.378], [8.595, 7.397, 7.671], [8.01, 4.345, 7.483], [4.303, 6.677, 10.171], [7.079, 8.586, 5.718], [0.243, 1.856, 11.026], [4.397, 6.359, 8.594], [4.321, 5.8, 7.098], [4.371, 7.016, 14.623], [2.963, 9.508, 10.966], [8.811, 8.408, 10.149], [3.194, 4.019, 16.338], [9.597, 4.134, 15.066], [0.946, 1.65, 8.36], [9.323, 7.144, 9.183], [2.76, 8.645, 8.129], [5.94, 1.391, 9.611], [4.688, 4.406, 15.749], [8.089, 6.135, 5.492], [7.242, 4.876, 6.138], [7.729, 7.305, 12.474], [4.331, 1.662, 9.7], [2.754, 6.847, 14.483], [6.336, 0.711, 5.236], [3.607, 8.076, 10.611], [3.526, 5.446, 10.855], [6.229, 2.314, 7.275], [4.829, 6.054, 15.882], [8.961, 5.836, 10.048], [0.662, 1.818, 6.749], [0.393, 9.435, 6.142], [3.767, 2.085, 8.21], [6.037, 2.273, 5.677], [2.039, 2.406, 6.173], [8.977, 3.139, 7.947], [6.831, 1.205, 8.276], [7.67, 0.775, 12.912], [0.237, 0.528, 5.843], [6.647, 10.227, 7.655], [4.456, 2.57, 5.537], [3.451, 2.866, 6.792], [8.505, 8.572, 11.731], [1.895, 8.942, 5.7], [2.864, 3.977, 11.029], [9.952, 2.892, 6.664], [6.951, 3.549, 5.166], [3.434, 4.455, 7.074], [9.718, 8.455, 5.549], [8.378, 7.651, 6.084], [4.039, 2.835, 10.792], [1.817, 3.674, 9.808], [3.227, 8.516, 6.555], [9.853, 8.688, 12.628], [2.061, 3.918, 12.4], [9.117, 0.727, 13.699], [3.613, 6.975, 6.228], [5.282, 6.663, 13.318], [5.815, 6.83, 10.729], [6.135, 9.835, 6.157], [0.202, 2.951, 15.15], [0.512, 7.299, 8.993], [6.762, 4.83, 12.118], [0.296, 9.447, 7.755], [5.799, 5.492, 6.532], [6.377, 6.394, 12.178], [1.456, 9.514, 10.237], [1.635, 0.157, 22.304], [5.47, 8.912, 21.825], [8.005, 7.335, 16.027], [0.267, 0.161, 23.777], [8.948, 5.816, 18.702], [9.472, 1.907, 23.405], [1.634, 7.157, 22.303], [9.472, 8.906, 23.407], [10.466, 5.533, 14.804], [6.444, 0.911, 13.998], [4.256, 0.162, 19.808], [6.596, 9.106, 17.937], [5.515, 7.16, 23.783], [5.431, 5.626, 19.78], [8.327, 0.157, 23.833], [0.07, 5.202, 19.634], [2.747, 1.907, 22.021], [7.769, 3.9, 18.094], [9.388, 3.422, 19.352], [6.025, 3.586, 16.083], [0.268, 7.16, 23.778], [8.327, 3.658, 23.832], [4.22, 8.906, 23.408], [6.884, 7.158, 22.309], [1.418, 3.575, 20.114], [0.22, 5.413, 21.82], [2.948, 0.13, 18.251], [7.995, 1.908, 22.021], [1.529, 9.094, 18.169], [9.135, 8.642, 18.533], [2.603, 3.6, 18.24], [1.635, 3.658, 22.304], [5.317, 8.911, 19.651], [8.326, 7.156, 23.834], [5.516, 0.159, 23.782], [7.996, 5.408, 22.02], [3.65, 0.24, 16.334], [5.614, 1.8, 19.713], [7.998, 8.907, 22.021], [5.516, 3.659, 23.784], [4.219, 5.407, 23.41], [8.724, 4.087, 16.424], [4.04, 8.791, 18.07], [4.22, 1.906, 23.41], [8.154, 0.073, 18.322], [6.736, 7.275, 20.069], [0.22, 8.912, 21.821], [5.469, 5.412, 21.826], [9.818, 1.121, 17.633], [0.267, 3.659, 23.776], [3.074, 3.658, 23.832], [4.17, 7.248, 20.094], [6.519, 5.532, 18.07], [0.166, 1.796, 19.514], [6.435, 3.732, 20.105], [6.884, 0.156, 22.31], [6.755, 0.076, 20.128], [8.074, 0.019, 16.208], [4.152, 2.326, 18.53], [3.075, 0.157, 23.832], [0.22, 9.076, 19.694], [0.22, 1.912, 21.819], [2.748, 8.908, 22.017], [1.653, 1.804, 18.088], [9.471, 5.407, 23.406], [6.883, 3.658, 22.309], [5.468, 1.913, 21.825], [10.023, 0.69, 15.601], [1.489, 0.195, 20.167], [3.074, 7.157, 23.831], [7.741, 7.266, 17.935], [2.747, 5.408, 22.019], [0.206, 9.214, 15.535], [2.698, 7.092, 18.497], [1.278, 5.26, 18.072], [9.441, 0.234, 19.953], [0.472, 0.207, 12.411], [5.842, 10.112, 15.894], [2.464, 9.495, 14.865], [7.6, 2.166, 12.064], [1.048, 7.133, 20.088], [1.218, 0.673, 14.353], [8.609, 4.02, 13.767], [8.71, 4.078, 11.436], [6.423, 3.252, 13.795], [2.588, 9.723, 12.515], [2.015, 4.512, 14.415], [9.577, 7.592, 14.682], [3.805, 5.075, 18.856], [7.629, 9.938, 11.962], [4.652, 8.587, 14.933], [7.084, 1.907, 18.27]]}, "structure_after_r2SCAN": {"cell_angstrom": [10.5, 10.5, 29.0], "elements": "O O Si Si O O O O O Si O O O Si Si Si O O Si O Si O O Si O Si O Si O O O O O O O Si Si O Si O Si Si Si O O O Si Si O Si O O O O Si O O Si O O O O O O Si O O O O O Si O Hf O O O O Hf Hf Hf O O O O O Hf O Hf O Hf O O O O Hf Hf O O Hf O O O Hf Hf Hf O O O O Hf O O Hf O O Hf Hf O O O O O O O O Hf O Hf O O O O Hf O O O Hf Hf O Hf O O Hf O O Dy O O Dy Gd Dy O O O O Gd Dy O Dy Dy O O O O", "tags": "01011100010100111110101100111011011000000010000101000001101110110101001122121222111121212111222212121112122211222112112212211112111212212221121211111111111111111111", "positions_angstrom": [[4.548, 9.423, 6.207], [9.861, 3.553, 9.243], [1.286, 8.733, 8.817], [0.74, 2.688, 9.591], [4.694, 4.456, 13.928], [3.794, 0.201, 10.13], [8.358, 1.677, 8.378], [8.595, 7.397, 7.671], [8.01, 4.345, 7.483], [4.45, 6.665, 10.158], [7.079, 8.586, 5.718], [0.407, 2.015, 10.984], [4.397, 6.359, 8.594], [4.321, 5.8, 7.098], [4.602, 7.381, 14.422], [3.086, 9.472, 10.899], [8.96, 8.556, 10.069], [3.639, 4.326, 16.139], [9.968, 4.449, 14.913], [0.946, 1.65, 8.36], [9.34, 7.219, 9.159], [2.76, 8.645, 8.129], [5.97, 1.422, 9.619], [5.07, 4.802, 15.493], [8.089, 6.135, 5.492], [7.242, 4.876, 6.138], [7.879, 7.556, 12.336], [4.358, 1.642, 9.672], [2.991, 7.171, 14.365], [6.336, 0.711, 5.236], [3.701, 8.028, 10.609], [3.757, 5.403, 10.872], [6.229, 2.314, 7.275], [5.126, 6.452, 15.698], [8.98, 5.939, 10.032], [0.662, 1.818, 6.749], [0.393, 9.435, 6.142], [3.767, 2.085, 8.21], [6.037, 2.273, 5.677], [2.039, 2.406, 6.173], [8.977, 3.139, 7.947], [6.831, 1.205, 8.276], [8.043, 1.018, 12.807], [0.237, 0.528, 5.843], [6.647, 10.227, 7.655], [4.456, 2.57, 5.537], [3.451, 2.866, 6.792], [8.735, 8.763, 11.659], [1.895, 8.942, 5.7], [2.945, 4.01, 10.96], [9.952, 2.892, 6.664], [6.951, 3.549, 5.166], [3.434, 4.455, 7.074], [9.718, 8.455, 5.549], [8.378, 7.651, 6.084], [4.012, 2.764, 10.793], [1.915, 3.798, 9.69], [3.227, 8.516, 6.555], [10.116, 8.846, 12.526], [2.095, 4.004, 12.302], [9.518, 1.002, 13.547], [3.613, 6.975, 6.228], [5.435, 6.986, 13.094], [5.999, 6.866, 10.563], [6.135, 9.835, 6.157], [0.574, 3.261, 15.042], [0.512, 7.299, 8.993], [7.034, 5.045, 12.132], [0.296, 9.447, 7.755], [5.799, 5.492, 6.532], [6.594, 6.59, 12.046], [1.537, 9.492, 10.242], [2.519, 0.672, 22.056], [6.354, 9.426, 21.577], [8.8, 7.824, 15.873], [1.151, 0.676, 23.529], [9.797, 6.309, 18.597], [10.356, 2.421, 23.156], [2.518, 7.672, 22.055], [10.356, 9.42, 23.159], [10.878, 5.768, 14.522], [6.852, 1.118, 13.926], [5.124, 0.657, 19.579], [7.468, 9.514, 17.807], [6.399, 7.675, 23.535], [6.246, 6.147, 19.543], [9.211, 0.671, 23.584], [0.975, 5.746, 19.434], [3.631, 2.422, 21.772], [8.639, 4.429, 18.126], [10.304, 3.938, 19.217], [6.424, 4.029, 15.793], [1.152, 7.675, 23.53], [9.211, 4.172, 23.583], [5.104, 9.42, 23.16], [7.768, 7.672, 22.061], [2.295, 4.111, 19.914], [1.104, 5.928, 21.572], [3.762, 0.682, 18.062], [8.879, 2.422, 21.773], [2.405, 9.602, 17.899], [10.01, 9.127, 18.327], [3.422, 4.094, 18.109], [2.519, 4.172, 22.055], [6.172, 9.42, 19.431], [9.21, 7.671, 23.586], [6.4, 0.674, 23.534], [8.88, 5.923, 21.772], [4.301, 0.781, 16.106], [6.453, 2.297, 19.493], [8.882, 9.421, 21.773], [6.4, 4.174, 23.535], [5.103, 5.921, 23.161], [9.264, 4.578, 16.34], [4.971, 9.389, 17.749], [5.104, 2.421, 23.162], [8.962, 0.549, 18.137], [7.572, 7.768, 19.882], [1.104, 9.426, 21.572], [6.353, 5.927, 21.578], [10.622, 1.56, 17.432], [1.151, 4.173, 23.528], [3.958, 4.173, 23.583], [4.999, 7.773, 19.749], [7.368, 6.052, 17.891], [0.985, 2.267, 19.303], [7.271, 4.254, 19.896], [7.768, 0.671, 22.062], [7.606, 0.578, 19.91], [8.703, 0.541, 16.104], [4.955, 2.807, 18.355], [3.959, 0.672, 23.584], [1.104, 9.567, 19.44], [1.104, 2.427, 21.57], [3.632, 9.422, 21.769], [2.457, 2.31, 17.913], [10.355, 5.922, 23.157], [7.767, 4.172, 22.061], [6.352, 2.427, 21.577], [10.556, 1.168, 15.395], [2.365, 0.689, 19.923], [3.958, 7.672, 23.582], [8.61, 7.746, 17.781], [3.631, 5.922, 21.771], [0.837, 9.706, 15.319], [3.588, 7.596, 18.104], [2.124, 5.792, 17.862], [10.312, 0.705, 19.752], [0.775, 0.378, 12.298], [6.36, 10.304, 15.822], [2.962, 10.088, 14.72], [7.888, 2.382, 11.941], [1.962, 7.655, 19.832], [1.705, 1.186, 14.058], [8.91, 4.173, 13.733], [9.024, 4.252, 11.437], [6.704, 3.448, 13.678], [2.818, 9.804, 12.445], [2.372, 4.719, 14.255], [10.402, 7.929, 14.555], [4.678, 5.57, 18.546], [7.971, 10.189, 11.862], [4.973, 8.928, 14.76], [7.961, 2.439, 18.151]]}, "notes_on_the_results": {"known_limit": "Where our DFT code holds a lanthanide's 4f shell in the core, it uses pslibrary's PAW files with an added f projector. That projector was set by agreement with VASP, so a repeat in VASP isn't wholly independent. "}, "run_times": ["melt and quench of 2 cells with the learned potential PET-MAD, 64 runs (164 atoms): 3,601 to 6,739 s each on 4 vCPUs (AMD EPYC).", "r²SCAN relaxation in VASP, 128 runs (164 atoms): 1,107 to 6,938 s each on 16 vCPUs (AMD EPYC, Intel Xeon).", "HSE06 single point in VASP, 4 runs (164 atoms): 1,391 to 2,169 s each on 16 vCPUs (AMD EPYC, Intel Xeon)."]}